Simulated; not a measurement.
{"formula": "Ag4Ga2Al", "space_group": "P-1", "property": "optical response and colour of a metal", "method": {"name": "r²SCAN", "program": "dft", "known_error": "In our tests on 21 metals, its reflectance near 633 nm missed the measured one by 4 percentage points in the median, but by 19 to 28 in copper, TiN and AuAl₂, and in an earlier test by 38 in VN."}, "notes": ["The spectrum is that of independent particles, without local fields or spin–orbit coupling. The free electrons' damping isn't calculated, but taken as 0.1 eV. The transitions between bands are smeared by 0.1 eV, and their lifetimes, which would smooth peaks and dips, are left out.", "A reflectance is a flat surface's at normal incidence, and the colour is that of its mirror reflection in daylight. They and ε are means over polarisations. The film is free-standing and has that mean ε, and the sunlight is AM1.5G. The sphere is far smaller than the wavelength, and a value for a range is a mean over photon energy.", "r²SCAN puts the filled d bands of Ag too high, so any transitions from them begin too low, in a true metal by some tenths of an eV.", "The lowest plasmon is taken as the first energy at which ε₁ rises through zero with an ε₂ under 2, or under 5 if that zero is sharp. The strongest peak of energy loss can lie far higher. Over 8 eV ε₁ often grazes zero, so the plasmon can be many eV wide, and another zero could have counted. Its energy hasn't been tested against measurement."], "values": {"unscreened_plasma_energy_of_free_electrons_eV": 7.01, "least_unscreened_plasma_energy_over_polarisations_eV": 6.36, "polarisation_of_plasmon_and_onset": "in the direction in which the crystal conducts best", "lowest_plasmon_eV": 10.47, "interband_onset_eV": null, "reflectance_percent": {"450 nm": 73, "550 nm": 75, "633 nm": 76, "650 nm": 77}, "permittivity_at_633_nm": {"ε1": -20, "ε2": 19}, "interband_ε2": {"0.5 eV": 104, "0.75 eV": 70, "1 eV": 49, "1.25 eV": 36, "1.5 eV": 27, "2 eV": 18, "3 eV": 9.0, "5 eV": 3.7}, "plasmonic_quality_−ε1/ε2_at_633_nm": 1.0, "colour_CIELAB": {"L*": 90, "a*": 0, "b*": 1, "C*": 1}, "sunlight_absorbed_by_an_opaque_piece_percent": 22, "daylight_through_a_10_nm_film_percent": 20, "width_of_hyperbolic_range_eV": 0.0, "absorption_of_a_small_sphere_in_water_um2_per_um3": {"400 to 700 nm": 11, "700 to 1350 nm": 2.5}, "mean_interband_ε2_from_800_to_2500_nm": 53}, "structure": {"cell": {"a": 4.855, "b": 5.073, "c": 5.063, "alpha": 103.51, "beta": 97.57, "gamma": 100.15}, "sites": [["Ag", "2i", 0.282, 0.1451, 0.5693], ["Ag", "2i", 0.4248, 0.7174, 0.8577], ["Ga", "2i", 0.1451, 0.5751, 0.2801], ["Al", "1a", 0, 0, 0]], "relaxed_in": "r²SCAN", "starting_structure": "a calculated one from the Alexandria database"}, "ground_state": {"method": "r²SCAN", "program": "dft", "energy_above_hull_meV_per_atom": 70, "magnetic_order": "none"}, "notes_on_the_results": {"notes": ["The free electrons' plasma energy is 7.01 eV (7.4 at 29° from c, 7.2 at 18° from b and 6.4 at 32° from a). The plasmon is given for light polarised in the direction in which the crystal conducts best. With the transitions between bands, the lowest plasmon lies at 10.47 eV, where that polarisation's ε₁ rises through zero and ε₂, with the free electrons' part, is 1.6.", "For light polarised in the direction in which the crystal conducts best, the ε₂ of the transitions between bands is already over 1 at 0.3 eV, the lowest energy that is looked at, so no onset is given. A clear window, in which it stays under 1 just above the plasmon, is looked for only where the plasmon lies under 5 eV.", "At 633 nm, by axis, ε is −27 + 15i at 36° from c, −24 + 17i at 49° from b and −8.8 + 25i at 25° from a. Depending on the polarisation, the reflectance runs from 65 to 84%, a contrast of 19 points.", "The absorption of a small sphere of it in water has no strong, clear peak between 0.5 and 5 eV, but rises to 140 μm² per μm³ by 5 eV. The sphere's plasmon needs ε₁ near −3.5 and a small ε₂."]}, "run_times": {"this_property": ["r²SCAN single point with independent-particle optics (7 atoms, 560 k-points, 280-point k-mesh for the optics, 90 bands, k·p interpolation between the k-points): 57 s on 16 vCPUs (AMD EPYC)."]}}